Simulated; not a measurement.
{"formula": "CaLa2CoBi", "space_group": "P4/mmm", "property": "relaxed structure and formation energy", "method": {"name": "r²SCAN+rVV10", "program": "our DFT code"}, "notes": ["A learned potential took the relaxation's first steps, and DFT finished it. No distortion of lower symmetry was looked for, except any that an order of spins or orbitals brings, so the crystal may be unstable against one.", "The values with spin–orbit coupling rest on a further run, with no atom moved. All the others leave it out. In our tests on six compounds, our DFT code and VASP differed by 0.01 eV per atom on average in the coupling's effect on the formation energy.", "The hull is built from a list of measured and predicted phases of these elements, in the same method. Most of those were relaxed by a learned potential and then loosely by DFT, which in a few left the potential's cell as it was.", "In our tests the cohesive energies of 22 transition metals missed by 0.4 eV per atom on average, and a compound carries its elements' errors in proportion.", "Without spin–orbit coupling, which lowers free atoms of Tl, Pb, Bi and Po, the cohesive energy is too high.", "The states at the Fermi level are averaged over about 0.1 eV.", "Our list of phases has no other structure of this formula, so none was compared.", "r²SCAN puts the magnetic metals Cr, Fe and Co too low in energy beside many of their compounds, so one that has been made can seem unstable, most of all where that element is among its competing phases. In our tests, the formation energies of CoSb, Co₂P, Zr₂Co, HfCo₂, FeGe, FeSi and Cr₃Si lay about 0.1 to 0.2 eV per atom above measured ones, but those of Pt's alloys with Cr or Fe (CrPt₃, FePt, FePt₃ and Fe₃Pt) lay about as far below."], "structure": {"cell": {"a": 5.076, "c": 5.559}, "sites": [["Ca", "1a", 0, 0, 0], ["La", "2e", 0, 0.5, 0.5], ["Co", "1b", 0, 0, 0.5], ["Bi", "1c", 0.5, 0.5, 0]], "relaxed_in": "r²SCAN+rVV10", "before_relaxation": {"source": "a calculated one from the Alexandria database", "space_group": "P4/mmm", "cell": {"a": 5.162, "c": 5.583}, "sites": [["Ca", "1a", 0, 0, 0], ["La", "2e", 0, 0.5, 0.5], ["Co", "1b", 0, 0, 0.5], ["Bi", "1c", 0.5, 0.5, 0]]}}, "values": {"formation_energy_eV_per_atom": -0.498, "energy_above_hull_meV_per_atom": 87, "cohesive_energy_eV_per_atom": 4.14, "band_gap_eV": 0.0, "states_at_fermi_level_per_eV_per_atom": 0.46, "unenhanced_sommerfeld_coefficient_mJ_per_K2_per_mol_of_atoms": 1.09, "density_g_per_cm3": 6.79, "volume_Å3_per_atom": 28.65, "magnetic_order": "none", "formation_energy_with_spin_orbit_eV_per_atom": -0.482, "band_gap_with_spin_orbit_eV": 0.0, "states_at_fermi_level_with_spin_orbit_per_eV_per_atom": 0.47, "dimensions_of_bonding": 3, "is_polar": false, "nearest_neighbours_Å": {"La–Co": 2.54, "Ca–Co": 2.78, "Ca–Bi": 3.59}, "neighbours": {"Ca": "2 Co at 2.78 Å (180° apart) and 4 Bi at 3.59 Å", "La": "2 Co at 2.54 Å (180° apart), 4 La at 3.59 Å, 4 Ca at 3.76 Å and 4 Bi at 3.76 Å", "Co": "4 La at 2.54 Å and 2 Ca at 2.78 Å", "Bi": "4 Ca at 3.59 Å and 8 La at 3.76 Å [cuboctahedron]"}, "lowest_mixture_of_other_formulas": [{"formula": "La5CoBi2", "space_group": "Pbam", "share_of_atoms": 0.4, "formation_energy_eV_per_atom": -0.718, "structure_is_by_analogy": true}, {"formula": "Ca2Bi", "space_group": "I4/mmm", "share_of_atoms": 0.3, "formation_energy_eV_per_atom": -0.938, "structure_is_from": "the Materials Project"}, {"formula": "LaCo", "space_group": "P6_3/mmc", "share_of_atoms": 0.3, "formation_energy_eV_per_atom": -0.054, "structure_is_from": "our own calculations"}], "energy_above_that_mixture_meV_per_atom": 87}, "notes_on_the_results": {"notes": ["The formation energy is relative to fcc Ca, double hcp La, ferromagnetic fcc Co (lower in r²SCAN+rVV10 than its usual form) and rhombohedral Bi.", "No lower state came from starting with parallel or opposed spins."], "on_the_method": {"known_error": "On compounds with a large volume per atom in our tests, it missed measured formation enthalpies by 0.06 eV per atom and volumes by 1.7% on average. Its competing phases and elements may have used any of our builds. Put on one zero, their energies agreed within 0.13 meV per atom in nine of ten, but about one magnetic run in fifty ended in another state."}}, "run_times": {"relaxation_and_ground_state": ["The learned potential PET-OMat, first guess at the structure, which DFT may not use (5 atoms): 10 s on 4 vCPUs (AMD EPYC).", "Our DFT code, r²SCAN+rVV10 single point, 10 runs: from 6 s (5 atoms, 250 k-points, light settings) to 33 s (10 atoms, 128 k-points, spin-polarised, light settings) on 4 vCPUs, summing to 3.0 min.", "Our DFT code, r²SCAN+rVV10 single point, 2 runs (10 atoms, spin-polarised, light settings): 8 s (5×5×5 k-mesh) and 10 s (128 k-points) on 16 vCPUs (AMD EPYC).", "Our DFT code, r²SCAN+rVV10 relaxation (5 atoms, 250 k-points, 5 steps): 22 s on 4 vCPUs (Intel Xeon).", "Our DFT code, r²SCAN+rVV10 single point with band energies (5 atoms, 320 k-points, bands at 165 k-points): 20 s on 4 vCPUs (Intel Xeon).", "Our DFT code, r²SCAN+rVV10 single point with density of states (5 atoms, 128 k-points, 1,024-point k-mesh for the density of states): 24 s on 4 vCPUs (Intel Xeon).", "Our DFT code, r²SCAN+rVV10+SOC single point with density of states (5 atoms, 128 k-points, 1,024-point k-mesh for the density of states): 14 s on 16 vCPUs (AMD EPYC).", "Together these used 25 vCPU-minutes."]}}